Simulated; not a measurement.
{"formula": "BaCaAu5Si2", "space_group": "P4/mmm", "property": "orbital make-up of the electronic states", "method": {"name": "r²SCAN, with Löwdin's projections of the states", "program": "our DFT code", "known_error": "In our tests on 61 crystals, our DFT code and VASP agreed within 0.05 eV on a centre and 1 point on a share nine times in ten, but another choice of orbitals often changes a share by 10 to 60% of itself, and typically moves a centre by 0.1 eV, or by 0.3 for an early metal's d and 0.7 for a metal's p."}, "notes": ["Our DFT code projects the states on free atoms' orbitals, made orthogonal by Löwdin's method, and our own script averages over energy, so counts and shares are approximate.", "A shell's centre is the mean energy of the middle 80% of its filled states, over all its element's atoms, and its marks are the means around their 10% and 90% points. Its count includes its share of the bonds, so a formally empty shell has one too.", "Energies are from the Fermi level, and states are counted down to −12 eV, or −17 for Ba 5p and Si 3p. A shell may have gaps between its marks, so its centre is a mean and needn't be a level. Weight in a distant band can pull a mark far out, and the centre too.", "Densities of states are of both spins, and are converged to about 5%, except beside narrow peaks and in dips. Those at the Fermi level are averaged over about 0.1 eV, so beside a steep edge they take in its tail.", "The empty d shells of Ba and Ca are projected on for the shares, and not for the counts.", "The d shells of Ba and Ca are wide enough to take in part of the neighbours' states, so their weight at the Fermi level can be too high.", "These states are calculated without spin–orbit coupling, which would split Au 5d and Ba 5p."], "caution": "Some of these results are doubtful; see the notes after them.", "structure": {"cell": {"a": 4.759, "c": 9.63}, "sites": [["Ba", "1a", 0, 0, 0], ["Ca", "1b", 0, 0, 0.5], ["Au", "1c", 0.5, 0.5, 0], ["Au", "4i", 0, 0.5, 0.3041], ["Si", "2h", 0.5, 0.5, 0.2507]], "relaxed_in": "r²SCAN", "starting_structure": "a calculated one from the Alexandria database"}, "values": {"filled_shells": {"Ba 5p": {"electrons_per_atom": 6.0, "centre_eV": -14.39, "lower_mark_eV": -14.5, "upper_mark_eV": -14.3}, "Au 5d": {"electrons_per_atom": 9.7, "centre_eV": -4.97, "lower_mark_eV": -6.2, "upper_mark_eV": -4.0}, "Si 3p": {"electrons_per_atom": 3.5, "centre_eV": -3.61, "lower_mark_eV": -6.9, "upper_mark_eV": -0.8}}, "states_at_the_fermi_level_per_eV_per_atom": 0.28, "mean_states_per_eV_per_atom_in_ranges_from_the_fermi_level": {"−1.5 to 0 eV": 0.28, "−0.3 to 0 eV": 0.27, "0 to 0.3 eV": 0.3, "0 to 1.5 eV": 0.44}, "shares_at_the_fermi_level_percent": {"Ba 5d": 19, "Si 3p": 17, "Ca 3d": 9, "Au 5d": 7, "the rest": 48}, "states_at_the_fermi_level_per_eV_per_atom_of_its_element": {"Ba 5d": 0.49, "Ca 3d": 0.23, "Au 5d": 0.034, "Si 3p": 0.22}}, "ground_state": {"method": "r²SCAN", "program": "our DFT code", "energy_above_hull_meV_per_atom": 87, "magnetic_order": "none"}, "notes_on_the_results": {"notes": ["Within 1.5 eV of the Fermi level the density of states, per eV and atom and averaged over about 0.1 eV, is highest (0.62) at +1.05 eV. Within 1.5 eV of the Fermi level it is lowest (0.24) at −0.45 eV.", "The rest of the states lies in shells that aren't named, such as most elements' outer s, or in no orbital, as between the atoms. At the Fermi level it is so large that the named shells are a poor description. Most metals' empty p shells aren't projected on, so their neighbours' counts and shares take in part of that weight."]}, "run_times": {"this_property": ["Our DFT code, r²SCAN single point with density of states, 2 runs (9 atoms, 256 k-points, 1,372-point k-mesh for the density of states): 25 s each on 16 vCPUs (Intel Xeon).", "Of these, the runs added for the analysis of the shells (methods run: r²SCAN) used 6.7 vCPU-minutes.", "Of these, the runs added for the analysis of the Fermi level (methods run: r²SCAN) used 6.7 vCPU-minutes.", "A calculation may also rest on runs that weren't added for it."]}}